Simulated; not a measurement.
{"formula": "SrLaCuTe2S", "space_group": "Cmcm", "property": "large polarons", "method": {"name": "r²SCAN+rVV10, by Fröhlich's model and Feynman's solution of it, from the band masses, the Born charges and the vibrations at Γ, with the response to a field in r²SCAN", "program": "dft", "known_error": "In our tests on six simple semiconductors and halides, the electrons' coupling lay within 20% of the value that follows from measurements in five (listed by Devreese, arXiv:cond-mat/0004497) and was half of it in CuCl (whose measured phonon we took from memory), and holes, edges of d or f bands and compounds of Pb, Bi or Po weren't tested."}, "notes": ["Spin–orbit coupling is left out. Where an edge is made of the levels of Te, other than s levels, it can change that carrier's mass severalfold, and the other values change with the mass.", "Masses are in electron masses, at the polar phonons' energy from each band edge, and α is the Fröhlich coupling. The model leaves out short-range forces, which can trap a carrier whatever its α.", "Here k is in the reciprocal vectors of the cell that is given.", "The remaining notes are on the crystal's structure and ground state.", "r²SCAN+rVV10 puts Cu's and Ag's filled d levels too high, so such a compound's gap is typically 0.6 to 1.1 eV too narrow, and can close.", "With spin–orbit coupling a gap in r²SCAN+rVV10 is usually too narrow, so it needn't be nearer the real one than the gap without."], "caution": "Some of these results are doubtful; see the notes after them.", "structure": {"cell": {"a": 4.302, "b": 14.271, "c": 10.925}, "sites": [["Sr", "4c", 0, 0.2812, 0.25], ["La", "4a", 0, 0, 0], ["Cu", "4c", 0, 0.5253, 0.25], ["Te", "8f", 0, 0.3481, 0.5747], ["S", "4c", 0, 0.9353, 0.25]], "relaxed_in": "r²SCAN+rVV10", "starting_structure": "a calculated one from the Open Quantum Materials Database"}, "values": {"electron_frohlich_coupling": null, "electron_polaron_binding_meV": null, "electron_polaron_mass_m_e": null, "hole_frohlich_coupling": null, "hole_polaron_binding_meV": null, "hole_polaron_mass_m_e": null, "mean_longitudinal_polar_phonon_meV": null}, "ground_state": {"method": "r²SCAN+rVV10", "program": "dft", "energy_above_hull_meV_per_atom": 84, "magnetic_order": "none"}, "notes_on_the_results": {"notes": ["A polar vibration is so soft that the coupling depends on small errors in the forces. The lowest polar one lies at 25 cm⁻¹, and its kinetic energy is 89% Cu. Adding (2.5 meV)² to the square of each vibration's energy changes the coupling by more than our limit of 8%.", "ε∞ is 7.86 and ε₀ is 16.8, and 1/ε∞ − 1/ε₀, as a mean over directions, is 0.0672. The longitudinal polar modes that screen most lie between 4 and 33 meV. One mean stands for them only roughly. Of all this, only ε∞ counts as a value.", "Electrons, at the zone-boundary point k = (0, 1, 0): the conductivity mass is 0.56, and α uses ⟨√m⟩² = 0.59. Summed over the polar modes, α is 1.44, and with a mean phonon of 19 meV the length √(ħ/2mω) is 18.5 Å. The polaron is bound by 27.8 meV, and its mass is 0.75. With the band's anisotropy, the coupling is taken to add to the polaron's mass as α = 1.60 would in a round band. None of these numbers for the electrons counts as a value, since they rest on that soft vibration.", "Holes, at Γ: the conductivity mass is 0.64, and α uses ⟨√m⟩² = 0.69, over 2 bands. Summed over the polar modes, α is 1.57, and with a mean phonon of 19 meV the length √(ħ/2mω) is 17.1 Å. The polaron is bound by 30.2 meV, and its mass is 0.89. With the band's anisotropy, the coupling is taken to add to the polaron's mass as α = 1.79 would in a round band. The bands' mixing, which is left out, would make the polaron heavier. By direction and band, the masses run from about 0.20 to 1.6 or more, so one mass stands for them only roughly. At 0.29 Å⁻¹ from this edge the band is still within 0.05 eV of it, where even the heaviest fitted mass would put it 0.19 eV away. So the band is flatter along that way than the model takes it to be, or has another valley there, and these carriers' values are rough. None of these numbers for the holes counts as a value, since they rest on that soft vibration.", "With so narrow a calculated gap, ε∞ and a light band's mass can be far off, and the polarons' values with them."]}, "run_times": {"this_property": ["r²SCAN+rVV10 finite-difference Γ-point phonons with their ground state, 2 runs (12 atoms): 2.8 min (80 k-points) and 12 min (288 k-points) on 16 vCPUs (Intel Xeon).", "r²SCAN DFPT permittivity and Born charges with their ground state (12 atoms, 80 k-points, further k-points of its own for the field's response): 72 s on 16 vCPUs (AMD EPYC).", "r²SCAN+rVV10 single point with band energies, 2 runs (12 atoms, 48 k-points, bands at 56 k-points): 10 to 14 s each on 16 vCPUs (Intel Xeon).", "r²SCAN+rVV10 single point with band energies (12 atoms, 48 k-points, bands at 5 k-points): 27 s on 4 vCPUs (Intel Xeon).", "Together these used 4.4 vCPU-hours."]}}